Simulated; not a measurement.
{"formula": "RhSb2", "space_group": "P2_1/c", "property": "lattice thermal conductivity", "of": {"temperature_K": 600}, "method": {"name": "the phonons' Boltzmann equation with three-phonon, four-phonon and isotope scattering but none by electrons, and wave-like tunnelling between branches, on forces from r²SCAN", "program": "The DFT code, phono3py 4.13 and FourPhonon 1.3, with our own scripts for the force constants", "known_error": "In our test of r²SCAN near 300 K on 44 crystals that are bonded in three dimensions, it lay typically 13% above single crystals' measured values and 50% above polycrystals', and one in ten was off by a factor of 2. None of those was a metal or a magnet, or held hydrogen."}, "notes": ["The conductivity is a mean over directions, for the perfect lattice as it is at 0 K, whether or not that survives to this temperature.", "The force constants were fitted to the forces in 118 randomly displaced supercells, without the long-range forces of Born charges, for which the crystal's gap in r²SCAN is too narrow.", "The strongest bonds set the cubic forces' share, which says little of a loosely held atom.", "The carriers' medians are weighted by the heat that each mode carries, and that of the free path needn't be the product of the other two. These medians follow whichever modes still carry the heat, so more scattering can raise them.", "Branches are counted from the lowest at each wavevector.", "The phonons' mesh has 729 wavevectors, and a listed mode's share of the heat is that of all its equivalent wavevectors together. The modes nearest Γ also stand for the longer waves that the mesh misses, so their shares, and those of the lowest frequencies, depend on the mesh.", "Tunnelling between branches is in the conductivity, and is left out of the shares of the heat and of the medians.", "The grains' walls are taken to scatter every phonon. The values by axis within one grain have the bulk crystal's tunnelling.", "As calculated, the crystal has no gap, or one of under 0.1 eV. Heat that electrons carry, which is most of a good metal's, is left out, and so is their scattering of phonons.", "An element's sites are numbered in the order in which the structure lists them.", "The heat capacity and the diffusivity too are the vibrations' alone.", "Wavevectors q are in the reciprocal axes of the conventional cell.", "The values leave out spin–orbit coupling."], "caution": "The crystal's structure or ground state is in some doubt; see the notes after the results.", "structure": {"cell": {"a": 6.661, "b": 6.606, "c": 6.738, "beta": 116.21}, "sites": [["Rh", "4e", 0.2288, -0.0001, 0.2133], ["Sb", "4e", 0.1552, 0.1378, 0.8252], ["Sb", "4e", 0.349, 0.6357, 0.1274]], "relaxed_in": "r²SCAN", "starting_structure": "a measured one from the Crystallography Open Database"}, "values": {"conductivity_W_per_m_K": 7.6, "conductivity_by_axis_W_per_m_K": {"a": 7.4, "b": 8.5, "c": 8.1}, "principal_conductivities_W_per_m_K": [5.9, 8.5, 8.5], "isotopically_pure_conductivity_W_per_m_K": 7.7, "conductivity_in_100_nm_grains_W_per_m_K": 5.0, "conductivity_by_axis_within_one_100_nm_grain_W_per_m_K": {"a": 4.7, "b": 5.7, "c": 5.2}, "frequency_below_which_heat_is_carried_in_100_nm_grains_cm-1": {"50%": 73, "90%": 151}, "percent_of_heat_by_the_lowest_three_branches_in_100_nm_grains": 55, "lattice_thermal_diffusivity_mm2_per_s": 4.1, "isochoric_heat_capacity_MJ_per_m3_K": 1.85, "heat_carriers": {"median_free_path_nm": 43, "median_speed_km_per_s": 2.4, "median_lifetime_ps": 16, "percent_of_heat_capacity_that_carries_half_the_heat": 2.0}, "frequency_below_which_heat_is_carried_cm-1": {"50%": 60, "90%": 139}, "percent_of_heat_by_frequency_cm-1": {"0 to 20": 7, "20 to 40": 22, "40 to 60": 22, "60 to 80": 19, "80 to 100": 10, "100 to 120": 7, "120 to 140": 4, "140 to 160": 6, "over 160": 4}, "percent_of_heat_by_branch": {"1": 27, "2": 21, "3": 19, "4": 4, "5": 5, "6": 3, "7 to 36": 21}, "modes_that_carry_the_most_heat": [{"branch": 3, "at": "q = (1/9, 0, −1/9)", "equivalent_wavevectors": 2, "frequency_cm-1": 31, "speed_km_per_s": 4.6, "lifetime_ps": 84, "percent_of_heat": 2.0}, {"branch": 3, "at": "q = (0, 0, 1/9)", "equivalent_wavevectors": 2, "frequency_cm-1": 30, "speed_km_per_s": 4.9, "lifetime_ps": 62, "percent_of_heat": 1.6}, {"branch": 1, "at": "q = (1/9, 0, 0)", "equivalent_wavevectors": 2, "frequency_cm-1": 13, "speed_km_per_s": 2.2, "lifetime_ps": 280, "percent_of_heat": 1.5}, {"branch": 3, "at": "q = (0, 1/9, 1/9)", "equivalent_wavevectors": 4, "frequency_cm-1": 40, "speed_km_per_s": 4.9, "lifetime_ps": 32, "percent_of_heat": 1.4}, {"branch": 1, "at": "q = (0, 1/9, 0)", "equivalent_wavevectors": 2, "frequency_cm-1": 13, "speed_km_per_s": 2.4, "lifetime_ps": 230, "percent_of_heat": 1.4}, {"branch": 3, "at": "q = (1/9, 1/9, 0)", "equivalent_wavevectors": 4, "frequency_cm-1": 40, "speed_km_per_s": 4.7, "lifetime_ps": 32, "percent_of_heat": 1.3}, {"branch": 3, "at": "q = (1/9, 0, 0)", "equivalent_wavevectors": 2, "frequency_cm-1": 30, "speed_km_per_s": 4.7, "lifetime_ps": 47, "percent_of_heat": 1.1}, {"branch": 1, "at": "q = (0, 0, 1/9)", "equivalent_wavevectors": 2, "frequency_cm-1": 14, "speed_km_per_s": 2.6, "lifetime_ps": 150, "percent_of_heat": 1.1}], "heat_capacity_weighted_anharmonic_linewidth_percent_of_frequency": 0.8, "cubic_forces_at_classical_thermal_displacements_percent_of_harmonic": 21, "four_phonon_percent_of_heat_carrying_phonons_scattering": 8, "tunnelling_percent_of_conductivity": 2}, "ground_state": {"method": "r²SCAN", "program": "dft", "energy_above_hull_meV_per_atom": 0, "magnetic_order": "none"}, "notes_on_the_results": {"notes": ["The direction of the lowest principal value lies 23° from the normal to b and c.", "The conductivity would be 11% higher without four-phonon scattering, and 2% lower in the relaxation-time approximation.", "Our own correction for the longest sound waves, which phono3py's mesh samples poorly, gives 9% of the conductivity.", "Tunnelling isn't calculated again for the mean values without four-phonon scattering, with one isotope of each element and in grains, but is held at 0.15 W/(m K).", "By the fitted force constants, the lowest optical mode at Γ is 67 cm⁻¹, with 85% of its kinetic energy on Sb (44% on Sb1 and 41% on Sb2) and 15% on Rh; and the lowest mode of the waves that double the cell, at q = (1/2, 0, 0), is 45 cm⁻¹, moving the atoms mostly along c, with 74% of its kinetic energy on Sb (41% on Sb1 and 33% on Sb2) and 26% on Rh.", "A separate calculation of its harmonic spectrum, by frozen waves, found no imaginary mode at its own wavevectors.", "The remaining notes are on the crystal's structure and ground state.", "In r²SCAN, a gap as narrow as this crystal's is often half the real one, or less."]}, "run_times": {"this_property": ["Drawing of randomly displaced supercells: 2 s on 4 vCPUs (AMD EPYC).", "r²SCAN single point, 122 runs: from 18 s (36 atoms, 3×3×3 k-mesh) to 1.9 min (60 atoms, 18 k-points) on 16 vCPUs (AMD EPYC), summing to 1.7 h.", "phono3py and FourPhonon, phonon Boltzmann transport with three-phonon scattering and randomly sampled four-phonon processes, after a fit of force constants to given forces (12 atoms, 729 three-phonon q-points): 5.6 min on 16 vCPUs (AMD EPYC).", "Together these used 28 vCPU-hours."]}}